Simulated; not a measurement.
{"formula": "C11H12N2OS", "space_group": "P-1", "property": "relaxed structure and formation energy", "method": {"name": "r²SCAN+rVV10", "program": "dft", "known_error": "On molecular and organic crystals with hydrogen in our tests, none with a Hubbard U, it put 14 formation energies 0.1 eV per atom below their measured enthalpies, and made volumes 5% too small, on average. Its competing phases and elements may have used any of our builds. Put on one zero, their energies agreed within 0.13 meV per atom in nine of ten, but about one magnetic run in fifty ended in another state."}, "notes": ["The hull is built from a list of measured and predicted phases of these elements, in the same method. Most of those were relaxed by a learned potential and then loosely by DFT, which in a few left the potential's cell as it was.", "The formation energy leaves out zero-point energy, which matters with so much hydrogen, and in our tests those of compounds rich in N–H bonds lay 0.06 to 0.19 eV per atom below their measured enthalpies.", "The cohesive energy is relative to free atoms, and not to free molecules.", "An organic compound can lie far above the hull and still keep, since its bonds change only over high barriers.", "The groups are judged by their atoms' distances, and leave out bonds to metals.", "A label such as C1 counts that element's sites, in the structure's order.", "The formation energy is relative to graphite, H₂ molecules, O₂ molecules, N₂ molecules and orthorhombic S₈.", "Our list of phases has no other structure of this formula, so none was compared.", "In a crystal of molecules, the gap in r²SCAN+rVV10 was typically 35 to 45% narrower than by G₀W₀ in our tests."], "values": {"formation_energy_eV_per_atom": -0.147, "energy_above_hull_meV_per_atom": 149, "cohesive_energy_eV_per_atom": 4.9, "band_gap_eV": 3.49, "gap_is_direct": false, "least_direct_gap_eV": 3.53, "density_g_per_cm3": 1.49, "volume_Å3_per_atom": 9.08, "magnetic_order": "none", "covalent_groups_of_non_metals_per_formula_unit": {"C11H12N2OS": 1}, "dimensions_of_bonding": 0, "is_polar": false, "nearest_neighbours_Å": {"H–N": 1.03, "C–H": 1.08, "C–O": 1.22, "C–N": 1.31, "C–C": 1.39, "C–S": 1.73}, "neighbours": {"C1": "1 N at 1.39 Å and 2 C at 1.40 and 1.41 Å", "C2, C6, C10 and C11": "1 H at 1.08 Å and 2 C at 1.39 to 1.40 Å (C–C–C 118 to 121°)", "C3": "1 O at 1.22 Å, 1 N at 1.38 Å and 1 C at 1.50 Å", "C4": "2 N at 1.31 and 1.37 Å (122° apart) and 1 S at 1.75 Å", "C5 and C8": "2 H at 1.09 to 1.10 Å (106 to 107° apart) and 2 C at 1.50 to 1.52 Å (C–C–C 111 to 114°)", "C7": "2 C at 1.39 and 1.41 Å (122° apart) and 1 S at 1.73 Å", "C9": "3 H (2 at 1.09 and 1 at 1.10 Å) and 1 C at 1.52 Å", "H1, H2, H3, H4, H5, H6, H7, H9, H10, H11 and H12": "1 C at 1.08 to 1.10 Å", "H8": "1 N at 1.03 Å, facing 1 N at 2.16 Å (N–H···N 172°)", "O": "1 C at 1.22 Å", "N1": "1 H at 1.03 Å and 2 C at 1.37 and 1.38 Å (C–N–C 124°)", "N2": "2 C at 1.31 and 1.39 Å (110° apart)", "S": "2 C at 1.73 and 1.75 Å (88° apart)"}, "lowest_mixture_of_other_formulas": [{"formula": "(NH4)2S", "space_group": "Fm-3m", "share_of_atoms": 0.407, "formation_energy_eV_per_atom": -0.377, "structure_is_from": "OQMD"}, {"formula": "C", "share_of_atoms": 0.389}, {"formula": "H2O", "space_group": "R-3", "share_of_atoms": 0.111, "formation_energy_eV_per_atom": -1.067, "structure_is_from": "the Materials Project"}, {"formula": "CH4", "space_group": "I-43m", "share_of_atoms": 0.093, "formation_energy_eV_per_atom": -0.258, "structure_is_from": "the Materials Project"}], "energy_above_that_mixture_meV_per_atom": 149}, "structure": {"cell": {"a": 5.234, "b": 7.291, "c": 13.442, "alpha": 93.12, "beta": 90.41, "gamma": 106.83}, "sites": [["C", "2i", 0.0525, 0.3512, 0.3073], ["C", "2i", 0.0682, 0.6464, 0.8654], ["C", "2i", 0.0728, 0.2329, 0.6403], ["C", "2i", 0.0867, 0.3091, 0.4672], ["C", "2i", 0.0968, 0.169, 0.8229], ["C", "2i", 0.1216, 0.4103, 0.2114], ["C", "2i", 0.2096, 0.7656, 0.6778], ["C", "2i", 0.2413, 0.2668, 0.7339], ["C", "2i", 0.2777, 0.2144, 0.9156], ["C", "2i", 0.328, 0.7593, 0.8487], ["C", "2i", 0.4013, 0.8204, 0.7543], ["H", "2i", 0.0133, 0.6015, 0.9398], ["H", "2i", 0.0275, 0.0139, 0.8064], ["H", "2i", 0.0811, 0.7837, 0.1641], ["H", "2i", 0.1761, 0.1407, 0.9792], ["H", "2i", 0.3206, 0.4982, 0.197], ["H", "2i", 0.3115, 0.4225, 0.7496], ["H", "2i", 0.3411, 0.3686, 0.9361], ["H", "2i", 0.3955, 0.4099, 0.5706], ["H", "2i", 0.4197, 0.2209, 0.7179], ["H", "2i", 0.3996, 0.0905, 0.2604], ["H", "2i", 0.4572, 0.1689, 0.9033], ["H", "2i", 0.4734, 0.8001, 0.9097], ["O", "2i", 0.1598, 0.8668, 0.3664], ["N", "2i", 0.2017, 0.3255, 0.5603], ["N", "2i", 0.2171, 0.3934, 0.3917], ["S", "2i", 0.2467, 0.8257, 0.5547]], "relaxed_in": "r²SCAN+rVV10", "before_relaxation": {"source": "a measured one from the Crystallography Open Database", "space_group": "P-1", "cell": {"a": 5.292, "b": 7.446, "c": 13.565, "alpha": 92.62, "beta": 90.61, "gamma": 107.18}, "sites": [["C", "2i", 0.048, 0.351, 0.309], ["C", "2i", 0.0711, 0.6442, 0.8617], ["C", "2i", 0.0733, 0.2316, 0.6402], ["C", "2i", 0.0838, 0.3087, 0.4674], ["C", "2i", 0.0993, 0.1663, 0.8213], ["C", "2i", 0.117, 0.4107, 0.2138], ["C", "2i", 0.2103, 0.7629, 0.6756], ["C", "2i", 0.2419, 0.2647, 0.7328], ["C", "2i", 0.2781, 0.2113, 0.9135], ["C", "2i", 0.3288, 0.756, 0.8451], ["C", "2i", 0.4017, 0.8166, 0.7516], ["H", "2i", 0.0244, 0.6051, 0.9264], ["H", "2i", 0.0411, 0.0285, 0.8066], ["H", "2i", 0.0602, 0.7931, 0.1665], ["H", "2i", 0.1814, 0.146, 0.9691], ["H", "2i", 0.2907, 0.4877, 0.2014], ["H", "2i", 0.3065, 0.4017, 0.7494], ["H", "2i", 0.3331, 0.3474, 0.929], ["H", "2i", 0.358, 0.39, 0.5679], ["H", "2i", 0.3983, 0.2206, 0.7201], ["H", "2i", 0.4236, 0.1078, 0.2605], ["H", "2i", 0.4347, 0.1694, 0.9019], ["H", "2i", 0.4547, 0.7907, 0.8983], ["O", "2i", 0.1568, 0.8665, 0.366], ["N", "2i", 0.1995, 0.3234, 0.5603], ["N", "2i", 0.2144, 0.3926, 0.3933], ["S", "2i", 0.2472, 0.8237, 0.5535]]}}, "measured": ["Measured at 100 K: a = 5.292 Å, b = 7.446 Å, c = 13.565 Å, α = 92.62°, β = 90.61° and γ = 107.18° (Saeed et al., Acta Crystallographica E, 2008; COD 2219065). The relaxed volume is 3.9% smaller. In the measured cell, the relaxed fractional coordinates put every atom but H within 0.06 Å of its measured place, and every H within 0.22 Å. A measured place of H is often rough, above all where it was found with X-rays, which hardly see H and put it too near the atom that it is bonded to."], "notes_on_the_results": {"notes": ["DFT reaches this structure both by itself and after a learned potential has taken the relaxation's first steps. No distortion of lower symmetry was looked for, except any that an order of spins or orbitals brings, so the crystal may be unstable against one.", "The strongest bonds, judged by their lengths, form separate C₁₁H₁₂ON₂S groups, and the shortest contact between those is H–H at 1.96 Å. Between atoms other than H it is N–N at 3.18 Å.", "No moments survive from a start with parallel spins.", "The band gap is indirect, from the zone-boundary point k = (0.5, 0, 0) to a point near k = (0.08, 0.23, −0.25). The least direct gap lies at the zone-boundary point k = (0.5, 0, −0.5). Here k is in the reciprocal axes of the conventional cell."]}, "run_times": {"relaxation_and_ground_state": ["The learned potential PET-MAD, first guess at the structure, which DFT may not use (54 atoms): 37 s on 4 vCPUs (AMD EPYC).", "r²SCAN+rVV10 single point, 2 runs (54 atoms, 24 k-points, spin-polarised): 11 to 12 s each on 16 vCPUs (AMD EPYC).", "r²SCAN+rVV10 relaxation, 4 runs (54 atoms): from 11 s (24 k-points, 2 steps) to 32 s (24 k-points, 12 steps) on 16 vCPUs (AMD EPYC), summing to 81 s.", "r²SCAN+rVV10 single point with band energies, 2 runs (54 atoms, 24 k-points): 12 s (bands at 31 k-points) and 24 s (bands at 87 k-points) on 16 vCPUs (AMD EPYC).", "Together these used 40 vCPU-minutes."]}}